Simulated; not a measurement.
{"film": "amorphous In–Ga–Zn oxide (In:Ga:Zn = 3:1:1)", "defect": "one H in an oxygen vacancy", "method": "Plane-wave PAW DFT in VASP 6.6.1, with the potentials In_d, Ga_d_GW, Zn, O and H, at 450 eV, in a periodic amorphous cell of about 72 metal atoms, made self-consistent at the one k-point (¼, ¼, ¼). Each run begins with a rough one in PBEsol, which in a charged cell gives a BRMIX warning, as it starts from neutral atoms. Every run is a single point at a structure that r²SCAN relaxed in our DFT code, in a cell that a learned potential had quenched. A defect's structure is a minimum from a search about one site. It needn't be the lowest there, nor its charge the stable one. The cell has one defect for about 100 O, and a uniform background cancels any charge. Its O are matched to the perfect film's by the least movement, which also names any vacant site, and a distance from the defect is from the nearest of that site and its H. r²SCAN and LAK are meta-GGAs, and HSE06 is a screened hybrid. A quadrupole coupling, as NMR sees it, is C_Q = eQV_zz/h, where V_zz is the largest principal value in size of the electric field gradient at the nucleus, with the atoms at rest and no spin. η is that tensor's asymmetry, from 0 to 1, and near 1 the sign of C_Q means little. Q is 2.85783 for ²H, −25.58 for ¹⁷O, 772 for ¹¹⁵In, 107 for ⁷¹Ga and 122 for ⁶⁷Zn, in mb (Pyykkö, Mol. Phys. 116, 1328, 2018), the last good to 8%. The cores are frozen, so their polarisation is left out. The atoms described are any H, any hydroxyl's O, the nearest metal to any H on metal and, where electrons are trapped, the nearby metal or pair of metals whose spheres gain most s electrons in r²SCAN. Beside an H, those must also match the metals that hold the electrons in our DFT code. If that leaves no O or no metal, the most changed one is added, which is that within 4 Å whose 1s level the defect moves most, up or down. In, Ga and Zn count as bonded to O within 2.65, 2.35 and 2.5 Å, and to H within 2.45, 2.2 and 2.25, and H to O within 1.3.", "film's_making": "The film is modelled by 8 cubic, periodic and stoichiometric cells of 168 atoms, with no surface and no hydrogen of their own. A learned potential cooled each from a melt, at 10 K/ps from 1,900 to 700 K, at no pressure. r²SCAN relaxed the cells to zero pressure, though a cube keeps a shear stress of about 1 GPa, and aged them: it put a vacancy (neutral, and +2) or a proton at each O, or a hydride beside each metal atom, relaxed, undid that and relaxed again, and kept any form that was over 0.04 eV lower with no O–O or metal–metal bond. A wider search can still find lower ones. A sputtered or ALD film isn't made so, and its structure may differ.", "known_errors": "Against PySCF's r²SCAN with all electrons in 11 small molecules, the gradients at In, Ga and Zn were on average 10 to 12% too small with the usual potentials, and 2 to 4% with semicore ones, which free the next s and p shells. With either they were about 4% too small at O, and 3% too large at H. In four cells of amorphous InGaZnO₄, semicore potentials raised In's by 10%, Ga's by 9% and Zn's by 4%. No value here is corrected for that. In five defects' cells with the usual potentials, a cutoff of 600 eV or four k-points moved an element's in r²SCAN by under 1% on average. No larger cell was tried, and no second code has repeated a film.", "lab_check": "Against seven measured couplings of Zn, Ga and O in crystalline oxides and hydroxides, r²SCAN's median miss was 20%, which misses our bar of 15%, LAK's 20% and HSE06's 18%. r²SCAN's were 20 to 26% too small at three Ga, 43% at the one Zn, and up to 17% too large at three O. With semicore potentials, which we tried afterwards, its median miss was 18%. We found none at In or H, or in a film.", "series": "Quadrupole couplings: single H atoms in oxygen vacancies in amorphous In–Ga–Zn oxide (In:Ga:Zn = 3:1:1)", "cell": {"name": "cell 2, site 159", "atoms_with_no_defect": "In42 Ga14 Zn14 O98", "side_Å": 12.91, "film's_density_g/cm³": 6.27}, "charge": "−1", "hydrogen_is": "H on metal", "metals_about_the_vacant_site_in_the_perfect_film": "In2Zn2", "atoms_within_4_Å_of_the_defect_or_described_below,_by_their_numbers_in_this_cell,_xyz_in_Å": "the vacant site: -2.45 -2.15 2.24; H 167: 0.00 0.00 0.00; In 30: -1.03 -1.70 2.91; Ga 53: -2.76 -3.68 2.72; Zn 65: 1.60 -0.03 0.35; O 166: -1.28 -1.75 0.92; In 21: -1.44 0.47 -1.07; Zn 60: -3.10 -1.51 0.39; O 98: -3.78 -3.49 1.08; O 131: 1.60 1.97 0.77; O 79: -1.87 0.20 3.50; Zn 62: -0.53 -2.66 -0.57; O 81: -0.51 2.39 -1.33; O 118: -0.15 0.08 -2.88; O 87: 2.51 0.39 -1.39; O 96: -2.06 -1.50 -1.44; O 148: -2.83 0.62 0.62; O 141: 2.25 -1.82 0.75; O 155: -4.33 -3.95 3.76; Ga 45: -4.75 -2.24 4.51; O 153: 0.84 -0.67 3.10; O 90: 0.50 -3.49 2.92; O 111: -2.09 -5.43 2.64; O 162: -1.12 -4.44 0.11; In 0: 1.85 -1.13 -2.70; In 5: -2.11 1.78 2.15; O 139: -4.38 -0.39 4.64; O 85: 0.80 -2.90 -1.94; O 117: -4.86 -0.92 -0.14; O 143: -6.05 -2.02 2.98; In 8: 0.11 3.63 0.61; In 17: -5.71 -3.84 1.88; O 125: -0.22 2.55 2.71; In 32: -2.40 -0.21 5.44; In 15: 2.65 2.53 -1.03; Ga 48: 0.08 1.92 -3.29; In 33: -3.26 -4.66 -0.66; O 116: -3.29 -2.21 6.08; Zn 58: -6.10 -0.95 1.36; In 11: -0.03 -5.23 1.82", "about_this_form": ["A wider search in r²SCAN has since found a lower form at this site and charge.", "In r²SCAN this form's highest filled level lies over the conduction edge or within 0.3 eV of it, so in a larger cell the band may take its electrons.", "Its H is bonded as at charge +1, and metals nearby trap the two further electrons. Except in Ga-rich films with no In, such forms nearly always lie over their site's form at +1 in HSE06, even with the Fermi level at the conduction edge."], "nuclei": [{"nucleus": "²H of atom 167", "is": "an H on metal", "neighbours_(and_how_many_O_each_metal_has)": "Zn at 1.64 Å (3 O), In at 1.85 Å (5 O); nearest O at 2.36 and 2.66 Å", "C_Q_MHz": {"r²SCAN": 0.089, "LAK": 0.092, "HSE06": 0.092}, "η": {"r²SCAN": 0.03, "LAK": 0.03, "HSE06": 0.04}}, {"nucleus": "¹⁷O of atom 166", "is": "the most changed O within 4 Å", "neighbours_(and_how_many_O_each_metal_has)": "Zn at 1.90 Å (4 O), Zn at 1.91 Å (5 O), In at 2.01 Å (4 O)", "from_the_defect_Å": 1.8, "in_the_perfect_film": "Zn at 2.00 Å (4 O), Zn at 2.06 Å (4 O), In at 2.12 Å (5 O), In at 2.21 Å (6 O)", "moved_from_there_Å": 1.53, "in_the_perfect_film_in_r²SCAN": {"C_Q_MHz": -2.13, "η": 0.91}, "C_Q_MHz": {"r²SCAN": 5.26, "LAK": 5.04, "HSE06": 5.37}, "η": {"r²SCAN": 0.15, "LAK": 0.17, "HSE06": 0.15}}, {"nucleus": "⁶⁷Zn of atom 65", "is": "the nearest metal to an H on metal", "neighbours": "O at 1.94, 2.01 and 2.05 Å; H at 1.64 Å; nearest metal In at 3.10 Å", "from_the_defect_Å": 1.64, "in_the_perfect_film": "O at 1.99, 2.00, 2.00 and 2.06 Å; nearest metal In at 3.12 Å", "moved_from_there_Å": 0.14, "in_the_perfect_film_in_r²SCAN": {"C_Q_MHz": 21.3, "η": 0.48}, "C_Q_MHz": {"r²SCAN": 18.7, "LAK": 19.0, "HSE06": 19.1}, "η": {"r²SCAN": 0.93, "LAK": 0.91, "HSE06": 0.98}}, {"nucleus": "⁷¹Ga of atom 53", "is": "a metal with a share of the trapped electrons", "neighbours": "O at 1.87, 1.91 and 1.95 Å; nearest metal In at 2.63 Å", "from_the_defect_Å": 1.64, "in_the_perfect_film": "O at 1.81, 1.81, 1.87 and 1.87 Å; nearest metal Zn at 2.97 Å", "moved_from_there_Å": 0.45, "s_electrons_gained_in_r²SCAN": 0.11, "in_the_perfect_film_in_r²SCAN": {"C_Q_MHz": -20.5, "η": 0.3}, "C_Q_MHz": {"r²SCAN": -18.5, "LAK": -20.7, "HSE06": -19.6}, "η": {"r²SCAN": 0.61, "LAK": 0.54, "HSE06": 0.59}}, {"nucleus": "¹¹⁵In of atom 30", "is": "a metal with a share of the trapped electrons", "neighbours": "O at 2.01, 2.15, 2.17 and 2.36 Å; nearest metal Ga at 2.63 Å", "from_the_defect_Å": 1.63, "in_the_perfect_film": "O at 2.05, 2.09, 2.12, 2.12 and 2.31 Å; nearest metal In at 3.19 Å", "moved_from_there_Å": 0.8, "s_electrons_gained_in_r²SCAN": 0.09, "in_the_perfect_film_in_r²SCAN": {"C_Q_MHz": -254, "η": 0.7}, "C_Q_MHz": {"r²SCAN": 201, "LAK": 209, "HSE06": 216}, "η": {"r²SCAN": 0.56, "LAK": 0.62, "HSE06": 0.57}}], "other_atoms_within_4_Å": {"columns": "the atom (and its neighbours), its distance from the defect in Å, C_Q in MHz in the perfect film in r²SCAN, the same here in r²SCAN, LAK and HSE06, and η here in r²SCAN", "rows": ["In 21 (5 O and 1 H, was 6 O) 1.85 -199 -135 -133 -142 0.73", "Zn 60 (5 O) 2.06 -24.8 -35.5 -36.0 -37.2 0.48", "O 98 (In2GaZn) 2.22 2.74 2.58 2.40 2.72 0.28", "O 131 (In3Zn) 2.66 3.09 3.17 2.99 3.34 0.44", "O 79 (In3) 2.73 6.09 6.07 5.61 6.32 0.45", "Zn 62 (4 O) 2.77 21.9 31.0 31.6 31.6 0.87", "O 81 (In3Ga) 2.78 -1.43 1.19 -1.16 1.28 0.98", "O 118 (In3Ga) 2.88 1.10 -1.83 -1.78 -1.90 0.75", "O 87 (In3Zn) 2.90 -2.09 -2.36 -2.19 -2.52 0.70", "O 96 (InGaZn2) 2.93 -2.55 2.56 2.42 2.68 0.94", "O 148 (In3Zn) 2.97 2.45 2.84 2.63 3.04 0.14", "O 141 (In2Zn) 2.99 2.60 -3.23 -3.09 3.40 0.97", "O 155 (In2Ga2) 3.02 4.43 3.55 3.37 3.61 0.79", "Ga 45 (5 O) 3.23 -16.3 -15.7 -15.8 -16.3 0.68", "O 153 (In2Ga) 3.28 2.08 2.21 2.07 2.27 0.17", "O 90 (In4) 3.32 1.65 -2.07 -1.95 -2.26 0.48", "O 111 (In3Ga) 3.33 -3.19 -2.82 -2.68 -2.85 0.67", "O 162 (In3Zn) 3.40 1.69 -1.76 -1.67 -1.89 0.70", "In 0 (6 O) 3.46 -265 -238 -237 -251 0.39", "In 5 (5 O) 3.49 157 185 182 195 0.22", "O 139 (In2Ga) 3.55 5.86 5.34 4.98 5.56 0.71", "O 85 (In3Zn) 3.58 1.80 2.10 1.90 2.18 0.10", "O 117 (InZn3) 3.60 1.40 -0.91 0.93 -0.92 0.98", "O 143 (InGaZn2) 3.67 -2.32 -2.56 -2.41 -2.65 0.34", "In 8 (7 O) 3.68 160 -184 -182 -196 0.99", "In 17 (5 O) 3.69 -271 -231 -229 -244 0.62", "O 125 (In3Ga) 3.73 3.24 3.40 3.15 3.57 0.15", "In 32 (5 O) 3.74 301 317 312 332 0.85", "In 15 (6 O) 3.81 165 163 161 171 0.77", "Ga 48 (5 O) 3.81 7.4 13.0 13.4 13.5 0.49", "In 33 (6 O) 3.92 269 158 158 164 0.60", "O 116 (In3Ga) 3.93 1.97 1.63 1.49 1.76 0.28", "Zn 58 (4 O) 3.94 -15.4 -12.4 -12.7 -13.0 0.99", "In 11 (6 O) 3.94 -128 -125 -123 -132 0.77"]}, "run_times": ["r²SCAN ground state, with core levels and field gradients, in VASP, 2 runs (168 atoms): 567 to 664 s each on 16 vCPUs (AMD EPYC, Intel Xeon).", "LAK ground state, with core levels and field gradients, in VASP (168 atoms): 672 s on 16 vCPUs (Intel Xeon).", "HSE06 ground state, with core levels and field gradients, in VASP (168 atoms): 3,177 s on 16 vCPUs (Intel Xeon)."]}